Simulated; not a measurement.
{"formula": "ZrIr3B4", "space_group": "P6_3/m", "property": "surface energy and work function", "of": {"face": "(0 0 0 1)", "termination": "half a plane of B, with ZrIr3B3 at 0.88 Å beneath it as cut"}, "method": {"name": "r²SCAN on a slab", "program": "dft", "known_error": "In our r²SCAN tests, work functions were 0.2 eV too low on average and up to 0.7 (37 faces of 16 crystals), and five elements' mean surface energies within 21% of measurement; compounds' are untested."}, "notes": ["The surface stress is rough: in our test on one face of a metal, it went from 0.8 to 1.9 N/m with the mesh and the thickness.", "The cut leaves half of one plane on each side, and a face that ends in a whole plane can have very different values.", "The cut breaks 18.1 Ir–B (2.17 to 2.45 Å), 12.0 Ir–Ir (2.88 Å), 12.0 Zr–B (2.63 Å), 12.0 Zr–Ir (2.91 Å) and 2.0 B–B (1.76 Å) bonds per nm², besides 6.0 B–B (2.23 Å) contacts, for the two new faces together.", "The slab is bare and stoichiometric. A learned potential (PET-OMat) chose its cut and starting positions, from which r²SCAN relaxed it. A reconstruction may have been missed, and no other thickness was tried.", "The values leave out spin–orbit coupling."], "caution": "Some of these results are doubtful; see the notes after them.", "structure": {"cell": {"a": 7.585, "c": 3.527}, "sites": [["Zr", "2c", "1/3", "2/3", 0.25], ["Ir", "6h", 0.3309, 0.074, 0.25], ["B", "2b", 0, 0, 0], ["B", "6h", 0.4474, 0.3967, 0.25]], "relaxed_in": "r²SCAN", "starting_structure": "a calculated one from the Materials Project", "slab": {"atoms": 96, "thickness_A": 10.6, "surface_cell": {"a": 7.59, "b": 13.14, "gamma": 90.0}}}, "values": {"surface_energy_J_per_m2": 2.31, "work_function_eV": 4.74, "tensile_surface_stress_averaged_over_directions_N_per_m": 3.5, "outer_atoms_move_out_from_slab_middle_A": {"B": -0.45}}, "ground_state": {"method": "r²SCAN", "program": "dft", "energy_above_hull_meV_per_atom": 4, "magnetic_order": "none"}, "notes_on_the_results": {"notes": ["Relaxing forms new B–B bonds of 1.67 Å in place of severed ones.", "It moves B atoms by up to 2.1 Å, so the values are of a face that has rearranged, and may no longer end as it was cut.", "Another cut of this face gives 2.33 J/m², as the mean of its two sides."]}, "run_times": {"this_property": ["The learned potential PET-OMat, first guess at the structure, which DFT may not use (16 atoms): 7 s on 4 vCPUs (AMD EPYC).", "The learned potential PET-OMat, screening and relaxations of candidate slabs, 5 runs: from 92 s (at most 112 atoms, 1 face) to 3.8 min (at most 200 atoms, 2 faces) on 16 vCPUs (AMD EPYC), summing to 14 min.", "r²SCAN relaxation in a fixed cell, 5 runs (cell with vacuum): from 51 s (32 atoms, 55 k-points, 7 steps) to 3.6 min (96 atoms, 15 k-points, 11 steps) on 16 vCPUs (AMD EPYC), summing to 8.8 min.", "r²SCAN single point, 9 runs: from 9 s (16 atoms, 1,216 k-points) to 2.7 min (96 atoms, 40 k-points, cell with vacuum) on 16 vCPUs (AMD EPYC), summing to 10 min.", "Together these used 8.8 vCPU-hours.", "These runs were for 5 cuts of its faces together."]}}